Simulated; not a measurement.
{"formula": "K3NaSn3Se8", "space_group": "P4/nbm", "property": "relaxed structure and ground state", "method": {"name": "revPBE+D3", "program": "dft", "in_general": "The crystal is relaxed with density functional theory in a plane-wave PAW code, using revPBE+D3, with spin. That is revPBE, a GGA functional, with the D3(BJ) correction for dispersion forces. DFT starts from a learned potential's guess (PET-MAD or PET-OMat) where that lies near the starting structure, and from the starting structure too where the guess goes far. A few collinear magnetic orders are tried wherever a moment survives, and the relaxation keeps the starting symmetry unless such an order lowers it. All this is at 0 K, for perfectly ordered crystals, without zero-point energy, spin–orbit coupling or a Hubbard U."}, "structure": {"origin_choice": 2, "cell": {"a": 8.009, "c": 13.646}, "sites": [["K", "2a", 0.25, 0.25, 0], ["K", "4g", 0.25, 0.25, 0.2749], ["Na", "2c", 0.75, 0.25, 0], ["Sn", "2d", 0.75, 0.25, 0.5], ["Sn", "4h", 0.75, 0.25, 0.2438], ["Se", "8m", 0.063, 0.937, 0.1434], ["Se", "8m", 0.0795, 0.9205, 0.6232]], "relaxed_in": "revPBE+D3", "starting_structure": "a measured one from the Crystallography Open Database", "before_relaxation": {"space_group": "P4/nbm", "origin_choice": 2, "cell": {"a": 8.121, "c": 13.672}, "sites": [["K", "2a", 0.25, 0.25, 0], ["K", "4g", 0.25, 0.25, 0.2773], ["Na", "2c", 0.75, 0.25, 0], ["Sn", "2d", 0.75, 0.25, 0.5], ["Sn", "4h", 0.75, 0.25, 0.2458], ["Se", "8m", 0.0689, 0.9311, 0.1473], ["Se", "8m", 0.0858, 0.9142, 0.622]]}}, "values": {"volume_Å3_per_atom": 29.17, "density_g_per_cm3": 4.28, "formation_energy_eV_per_atom": -0.776, "band_gap_eV": 1.45, "least_direct_gap_eV": 1.45, "magnetic_order": "none"}, "measured": ["Measured at an unlisted temperature: a = 8.121 Å and c = 13.672 Å (Chen et al., Acta Crystallographica C, 2000; COD 2011406). The relaxed volume is 2.9% smaller. In the measured cell, the relaxed fractional coordinates put every atom within 0.09 Å of its measured place."], "notes_on_the_results": {"notes": ["Relaxed K₃NaSn₃Se₈: space group P4/nbm, 30 atoms in the primitive cell, 29.17 Å³ per atom, 4.28 g/cm³", "Neighbours: K1 has 8 Se at 3.52 Å. K2 has 8 Se (4 at 3.28 and 4 at 3.43 Å). Na has 4 Se at 2.88 Å [NaSe₄ tetrahedron, angles 95 to 117°]. Sn1 has 4 Se at 2.56 Å [SnSe₄ tetrahedron, angles 98 to 116°]. Sn2 has 4 Se (2 at 2.52 and 2 at 2.65 Å) [SnSe₄ tetrahedron, angles 94 to 114°]. Se1 has 1 Sn at 2.52 Å, 1 Na at 2.88 Å and 4 K (2 at 3.43 and 2 at 3.52 Å). Se2 has 2 Sn at 2.56 and 2.65 Å (84° apart) and 2 K at 3.28 Å. The shortest Na–Sn distance is 3.33 Å, Sn–Sn 3.50 Å and K–K 3.75 Å.", "Formation energy: −0.776 eV per atom, from bcc K (space group Im-3m), bcc Na (space group Im-3m), white Sn (space group I4_1/amd; revPBE+D3 puts this form 96 meV per atom lower than grey Sn) and trigonal Se (space group P3_121).", "Magnetism: no moments survive from a start with parallel spins.", "Band gap (revPBE+D3): 1.45 eV, direct, at Γ. The valence bands are as high at a point near k = (0.11, 0.1, 0), to within 0.01 eV. Here k is in the reciprocal axes of the conventional cell."]}, "run_times": {"this_calculation": ["The learned potential PET-MAD, first guess at the structure, which DFT may not use (30 atoms): 18 s on 4 vCPUs (AMD EPYC).", "revPBE+D3 single point, 2 runs (30 atoms): 47 s (75 k-points) and 76 s (18 k-points, spin-polarised) on 4 vCPUs (Intel Xeon).", "revPBE+D3 relaxation (30 atoms, 18 k-points, 7 steps): 16 s on 16 vCPUs (AMD EPYC).", "revPBE+D3 single point with band energies, 4 runs (30 atoms, 18 k-points): from 14 s (bands at 18 k-points) to 32 s (bands at 46 k-points) on 16 vCPUs, summing to 90 s.", "revPBE+D3 single point with band energies (30 atoms, 18 k-points, bands at 7 k-points): 35 s on 4 vCPUs (Intel Xeon).", "s-dftd3, D3 dispersion energies at several volumes (30 atoms): 2 s on 4 vCPUs (AMD EPYC).", "Together these used 40 vCPU-minutes."]}}